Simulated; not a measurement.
{"formula": "Pt2Te3", "space_group": "R-3c", "property": "orbital make-up of the electronic states", "method": {"name": "r²SCAN+rVV10, with Löwdin's projections of the states", "program": "our DFT code", "known_error": "In our tests on 61 crystals, our DFT code and VASP agreed within 0.05 eV on a centre and 1 point on a share nine times in ten, but another choice of orbitals often changes a share by 10 to 60% of itself, and typically moves a centre by 0.1 eV, or by 0.3 for an early metal's d and 0.7 for a metal's p."}, "notes": ["Our DFT code projects the states on free atoms' orbitals, made orthogonal by Löwdin's method, and our own script averages over energy, so counts and shares are approximate.", "A shell's centre is the mean energy of the middle 80% of its filled states, over all its element's atoms, and its marks are the means around their 10% and 90% points. Its count includes its share of the bonds, so a formally empty shell has one too.", "Energies are from the Fermi level, and states are counted down to −12 eV, or −17 for Te 5s and Te 5p. A shell may have gaps between its marks, so its centre is a mean and needn't be a level. Weight in a distant band can pull a mark far out, and the centre too.", "Densities of states are of both spins, and are converged to about 5%, except beside narrow peaks and in dips. Those at the Fermi level are averaged over about 0.1 eV, so beside a steep edge they take in its tail.", "The rest of the states lies in shells that aren't named, such as most elements' outer s, or in no orbital, as between the atoms. Most metals' empty p shells aren't projected on, so their neighbours' counts and shares take in part of that weight.", "These states are calculated without spin–orbit coupling, which would split Pt 5d and Te 5p."], "values": {"filled_shells": {"Pt 5d": {"electrons_per_atom": 8.8, "centre_eV": -3.95, "lower_mark_eV": -5.8, "upper_mark_eV": -2.0}, "Te 5s": {"electrons_per_atom": 1.9, "centre_eV": -12.1, "lower_mark_eV": -13.4, "upper_mark_eV": -6.2}, "Te 5p": {"electrons_per_atom": 4.1, "centre_eV": -4.07, "lower_mark_eV": -6.8, "upper_mark_eV": -1.0}}, "states_at_the_fermi_level_per_eV_per_atom": 0.45, "mean_states_per_eV_per_atom_in_ranges_from_the_fermi_level": {"−1.5 to 0 eV": 0.44, "−0.3 to 0 eV": 0.44, "0 to 0.3 eV": 0.47, "0 to 1.5 eV": 0.52}, "shares_at_the_fermi_level_percent": {"Te 5p": 54, "Pt 5d": 34, "Te 5s": 7, "the rest": 5}, "states_at_the_fermi_level_per_eV_per_atom_of_its_element": {"Pt 5d": 0.38, "Te 5s": 0.05, "Te 5p": 0.4}}, "structure": {"cell": {"a": 6.903, "c": 17.975}, "sites": [["Pt", "12c", 0, 0, 0.1496], ["Te", "18e", 0.2999, 0, 0.25]], "relaxed_in": "r²SCAN+rVV10", "starting_structure": "a calculated one from the Alexandria database"}, "ground_state": {"method": "r²SCAN+rVV10", "program": "our DFT code", "energy_above_hull_meV_per_atom": 123, "magnetic_order": "none"}, "notes_on_the_results": {"notes": ["Within 1.5 eV of the Fermi level the density of states, per eV and atom and averaged over about 0.1 eV, is highest (0.88) at the upper end of that range. Within 1.5 eV of the Fermi level it is lowest (0.30) at −0.95 eV.", "The remaining notes are on the crystal's structure and ground state.", "The crystal lies 123 meV per atom above another structure of this formula, a measured one (COD 8104023) in space group R-3m."]}, "run_times": {"this_property": ["Our DFT code, r²SCAN+rVV10 single point with density of states (10 atoms, 6×6×6 k-mesh, 12×12×12 k-mesh for the density of states): 39 s on 16 vCPUs (AMD EPYC)."]}}